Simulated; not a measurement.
{"formula": "TmPt2", "space_group": "Fd-3m", "property": "relaxed structure and ground state", "method": {"name": "r²SCAN+rVV10", "program": "our DFT code", "spin_orbit_shift_from": {"band gap": "r²SCAN+SOC in VASP"}, "in_general": "The crystal is relaxed with density functional theory in our DFT code, a plane-wave PAW code, using r²SCAN+rVV10, with spin. That is r²SCAN, a meta-GGA functional, with the nonlocal rVV10 term for dispersion forces. DFT starts from a learned potential's guess (PET-MAD or PET-OMat) where that lies near the starting structure, and from the starting structure too where the guess goes far. A few collinear magnetic orders are tried wherever a moment survives, and the relaxation keeps the starting symmetry unless such an order lowers it. All this is at 0 K, for perfectly ordered crystals, without zero-point energy, spin–orbit coupling or a Hubbard U.", "caveats": ["Holding 4f in the core leaves false steps in formation energy. Beyond La's own error against measurement, our sesquioxides in plain r²SCAN are bound too weakly by 0.4 eV for each Pr, 0.25 for Nd and 0.1 for Sm, and too strongly by up to 0.1 for Tb to Er and 0.2 for Tm.", "The steps are smaller in alloys. The energy above competing phases mostly cancels these steps. A frozen 4f shell overstates the lanthanides' contraction. In our r²SCAN tests against measured cells, insulators' volumes were typically 2% too large with Pr or Nd and 1 to 2% too small with Dy to Tm, against 0.5% too large with Y, La or Lu.", "Our PAW files hold the 4f electrons of Tm in the core, as those of a trivalent ion, so its 4f moments and levels are left out unless a method treats that shell by name."]}, "notes": ["Tm is calculated as trivalent, with its 4f electrons held in the core, so their moment and levels are left out. Its PAW file is pslibrary's, regenerated by Quantum ESPRESSO 7.5's atomic code with an added f projector that was set by agreement with VASP.", "Holding 4f in the core leaves false steps in formation energy. Beyond La's own error against measurement, our sesquioxides in plain r²SCAN are bound too weakly by 0.4 eV for each Pr, 0.25 for Nd and 0.1 for Sm, and too strongly by up to 0.1 for Tb to Er and 0.2 for Tm. Gd's and Lu's, with 4f in the valence, are 0.15 and 0.2 too weak on that scale. The steps are smaller in alloys. The energy above competing phases mostly cancels these steps. A frozen 4f shell overstates the lanthanides' contraction. In our r²SCAN tests against measured cells, insulators' volumes were typically 2% too large with Pr or Nd and 1 to 2% too small with Dy to Tm, against 0.5% too large with Y, La or Lu."], "values": {"volume_Å3_per_atom": 17.96, "density_g_per_cm3": 17.23, "band_gap_eV": 0.0, "band_gap_with_spin_orbit_eV": 0.0, "magnetic_order_without_4f_moments": "none"}, "structure": {"origin_choice": 2, "cell": {"a": 7.555}, "sites": [["Tm", "8a", 0.125, 0.125, 0.125], ["Pt", "16d", 0.5, 0.5, 0.5]], "relaxed_in": "r²SCAN+rVV10", "starting_structure": "a measured one from the Crystallography Open Database", "before_relaxation": {"space_group": "Fd-3m", "origin_choice": 2, "cell": {"a": 7.556}, "sites": [["Tm", "8a", 0.125, 0.125, 0.125], ["Pt", "16d", 0.5, 0.5, 0.5]]}}, "measured": ["Measured at an unlisted temperature: a = 7.556 Å (Moriarty et al., Acta Crystallographica 21, 840, 1966; COD 2310232). The relaxed volume is the same."], "notes_on_the_results": {"notes": ["Relaxed TmPt₂: space group Fd-3m, 6 atoms in the primitive cell, 17.96 Å³ per atom, 17.23 g/cm³", "Neighbours: Tm has 12 Pt at 3.13 Å and 4 Tm at 3.27 Å. Pt has 6 Pt at 2.67 Å and 6 Tm at 3.13 Å [icosahedron].", "Formation energy: −1.205 eV per atom, from hcp Tm (space group P6_3/mmc; taken without spin, though weak 5d moments would lower it by about 25 meV per atom) and fcc Pt (space group Fm-3m).", "Magnetism: no moments. No lower state came from starting with parallel or opposed spins. Tm's 4f moment is left out, since its 4f electrons are held in the core.", "Band gap (r²SCAN+rVV10): none, so it is a metal. The density of states at the Fermi level, averaged over about 0.1 eV, is 0.56 per eV per atom.", "In VASP's r²SCAN it is a metal with spin–orbit coupling and without it. The coupling lowers the density of states at the Fermi level by 0.04 per eV per atom, which would take the value in our DFT code's r²SCAN+rVV10 to 0.52.", "In VASP's r²SCAN the coupling raises the formation energy by 0.028 eV per atom, which would take the value in our DFT code's r²SCAN+rVV10 to −1.177."]}, "run_times": {"this_calculation": ["Our DFT code, r²SCAN+rVV10 single point, 9 runs (6 atoms): from 7 s (7×7×7 k-mesh, light settings) to 14 s (7×7×7 k-mesh, spin-polarised, light settings) on 4 vCPUs (Intel Xeon), summing to 89 s.", "Our DFT code, r²SCAN+rVV10 single point, 3 runs (12 atoms, spin-polarised, light settings): from 10 s to 14 s (both of those: 256 k-points) on 16 vCPUs (Intel Xeon), summing to 37 s.", "Our DFT code, r²SCAN+rVV10 relaxation (6 atoms, 7×7×7 k-mesh, 5 steps): 11 s on 4 vCPUs (Intel Xeon).", "Our DFT code, r²SCAN+rVV10 single point with band energies (6 atoms, 432 k-points, bands at 72 k-points): 19 s on 4 vCPUs (Intel Xeon)."]}}